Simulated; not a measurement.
{"material": "amorphous SiO₂/largely crystalline HfO₂ with an oxide layer of 50% Ba and 50% La", "family": "dipole layers between amorphous silica and largely crystalline hafnia", "design": {"dopant": "Ba", "codopant": "La", "share": 50}, "added_cations_1e14_per_cm2": {"Ba": 3.63, "La": 3.63}, "method": "Learned potentials made this structure. NEP89 quenched the two films, and PET-MAD relaxed them, and then, with every mass set to 25 u, melted the middle of the stack at 5000 K, held it at 3200 K for 4.5 ps, cooled it to 1400 K in 9 ps and then to 100 K, and relaxed it. r²SCAN at 500 eV (PAW, Γ point, dipole correction) then relaxed it for up to 12 steps, towards 0.12 eV/Å. Atoms tagged 0 stayed where the potentials put them, and those tagged 2 moved as one body. The undoped stacks' and crystalline oxides' values were calculated beforehand in the DFT code, with the same PAW files. A threshold shift is the vacuum step of a blank, which is the same stack with a layer of HfO₂, less this stack's.", "check_against_measurements": "This method missed its check: for six elements, differences between mean shifts were 0.32 V off, where 0.25 was allowed and predicting no change gives 0.44. That supports a large change's direction, and not its size. The other quantities are unchecked. No measured shift was compared for Ba.", "limits": "There is no silicon channel, gate metal or fixed charge, and the layer was put at the interface by hand. The potentials have no explicit long-range electrostatics. PET-MAD's energies favour large dipoles more than r²SCAN's do, so it probably exaggerates differences between layers. The slab's free faces can set its gap. The melt's height is fixed by an assumed volume for each oxide, which the added thickness mostly repeats.", "note": "This is one small glass. Its step scatters from glass to glass by 0.6 to 1.2 V, depending on the layer, so only the mean of many is a prediction. A state's shares are as the DFT code divides it among the atoms, and another division would give other shares.", "zero_of_the_shifts": "The blank only adds HfO₂ to HfO₂, which should shift nothing, yet its vacuum step lies 0.26 ± 0.05 V from that of the stack with no layer, for an unknown cause. So the zero of these shifts is unsure by about that much, and those from the blank were mostly more negative than the measured ones.", "threshold_shift_of_all_cells_V": {"mean": -1.017, "standard_error": 0.071, "cells": 128, "mean_from_the_stack_with_no_layer": -0.752}, "r2SCAN": {"vacuum_step_hafnia_less_silica_eV": 0.872, "slab_gap_eV": 3.225, "highest_filled_state_shares": {"O": 0.95, "Si": 0.0, "Hf": 0.04, "Ba": 0.0, "La": 0.01}, "lowest_empty_state_shares": {"O": 0.67, "Si": 0.26, "Hf": 0.0, "Ba": 0.06, "La": 0.01}, "threshold_shift_V": -2.512, "largest_force_left_eV_per_angstrom": 0.087, "dopants": {"Ba": {"effective_coordination_number": 4.57, "oxygen_bond_angstrom": 2.661, "share_of_its_oxygens_on_Si": 0.64, "share_of_its_oxygens_on_Hf": 0.36}, "La": {"effective_coordination_number": 5.13, "oxygen_bond_angstrom": 2.419, "share_of_its_oxygens_on_Si": 0.24, "share_of_its_oxygens_on_Hf": 0.76}}, "Si_O_Si_bridges": 44, "oxygens_on_one_Si": 8, "O_O_bonds": 0}, "HSE06_on_that_structure": {"vacuum_step_hafnia_less_silica_eV": 0.859, "slab_gap_eV": 4.152}, "structure_from_the_learned_potentials": {"cell_angstrom": [10.5, 10.5, 30.0], "elements": "O O Si O Si O Si O O O O Si O Si O O Si O O O O O O Si O O O O Si O O O Si Si Si O O Si O O Si O Si O O Si Si O O Si O Si Si O Si Si O O O O O O O O O O O Si O O Si Si O O Hf Hf O O O Hf Hf O O O O Hf Hf O Hf O Hf Hf O O O O O O O Hf Hf O O O O O O O O O Hf Hf O O O Hf Hf O O Hf O Hf O O O O Hf O Hf Hf O Hf Hf O O O O O Hf O Hf O O O Ba O La O La O Ba O O O O O O Ba Ba La La O", "tags": "000011001110110101010000001100001000010110110011101011110100011001001010111221221112122122212111212211112111122112121222212221112221122212121221111111111111111111", "positions_angstrom": [[2.664, 7.051, 7.694], [5.564, 3.476, 8.165], [6.219, 0.589, 7.195], [2.446, 10.055, 9.105], [5.587, 2.707, 11.477], [7.075, 3.374, 11.478], [6.163, 3.412, 6.665], [1.375, 8.033, 5.661], [4.005, 7.3, 14.196], [6.873, 6.892, 10.348], [0.062, 7.761, 12.2], [8.824, 4.387, 7.483], [4.551, 3.633, 10.625], [9.056, 0.676, 13.935], [7.292, 1.156, 8.307], [0.74, 5.359, 11.322], [5.41, 6.345, 6.171], [4.329, 7.392, 9.9], [6.736, 7.254, 5.862], [0.3, 9.825, 10.565], [0.376, 8.959, 7.912], [8.032, 5.595, 8.163], [9.531, 3.603, 8.723], [0.558, 3.048, 8.745], [3.46, 4.846, 8.744], [6.916, 9.828, 6.461], [8.261, 1.123, 10.681], [10.279, 1.558, 14.44], [0.179, 8.973, 6.314], [4.008, 6.889, 5.477], [3.392, 2.081, 8.765], [5.607, 4.732, 5.847], [0.728, 3.732, 11.628], [7.649, 8.38, 6.653], [3.836, 6.4, 8.621], [9.908, 4.815, 6.342], [5.872, 1.86, 6.198], [0.24, 9.404, 12.183], [5.21, 6.528, 7.77], [1.414, 7.62, 9.976], [8.326, 2.368, 11.759], [7.77, 8.082, 8.263], [5.737, 8.031, 10.583], [9.447, 6.791, 9.984], [9.162, 8.438, 6.015], [3.307, 0.58, 8.143], [8.038, 6.814, 9.212], [9.401, 10.006, 12.867], [7.966, 1.672, 13.191], [0.934, 4.253, 6.237], [0.395, 3.249, 16.55], [4.21, 3.451, 9.029], [6.968, 0.57, 9.856], [6.534, 8.231, 14.603], [1.106, 9.109, 9.337], [5.119, 8.438, 13.882], [0.987, 2.714, 5.615], [5.687, 1.362, 10.525], [1.383, 4.032, 7.766], [1.86, 5.415, 5.603], [4.829, 0.07, 7.891], [1.17, 2.999, 10.222], [6.388, 9.511, 10.054], [2.594, 0.757, 6.688], [7.766, 3.491, 6.683], [9.689, 3.203, 11.835], [0.278, 0.039, 5.808], [2.464, 6.873, 6.074], [5.332, 8.323, 12.122], [0.528, 1.597, 7.997], [0.281, 6.837, 10.886], [1.073, 1.298, 6.467], [7.723, 4.421, 18.709], [4.77, 8.549, 18.79], [8.844, 5.008, 20.385], [2.383, 8.642, 24.102], [0.913, 8.646, 22.709], [2.498, 3.498, 20.057], [8.883, 8.654, 22.501], [2.385, 1.641, 24.102], [8.826, 8.488, 20.379], [9.802, 10.399, 20.788], [7.564, 3.389, 20.94], [1.237, 10.394, 24.523], [9.794, 1.367, 18.592], [2.384, 5.139, 24.1], [10.301, 3.392, 22.986], [4.065, 2.953, 15.73], [7.638, 5.144, 24.086], [3.682, 6.891, 24.472], [5.047, 6.893, 22.996], [3.306, 1.65, 20.318], [3.681, 10.392, 24.477], [7.178, 1.372, 19.446], [0.293, 6.789, 16.859], [7.595, 6.739, 20.354], [8.884, 1.643, 22.504], [8.013, 2.752, 16.309], [0.916, 5.141, 22.703], [5.045, 10.393, 22.999], [3.46, 5.268, 20.324], [7.289, 9.055, 19.16], [4.759, 10.41, 20.753], [2.241, 6.942, 20.571], [3.63, 8.647, 22.516], [2.067, 8.67, 18.566], [10.08, 6.883, 20.824], [4.817, 3.372, 20.949], [4.755, 1.852, 18.808], [6.159, 8.644, 22.703], [5.048, 3.392, 22.996], [9.737, 1.664, 16.56], [10.097, 3.357, 20.871], [6.161, 1.641, 22.71], [10.014, 8.609, 18.812], [10.302, 6.893, 22.985], [3.34, 8.639, 20.322], [8.934, 6.896, 24.454], [6.491, 10.391, 24.521], [7.636, 8.644, 24.088], [8.887, 5.145, 22.501], [6.08, 6.928, 19.071], [1.237, 3.393, 24.523], [8.932, 10.396, 24.464], [3.633, 1.64, 22.516], [2.167, 10.36, 20.546], [0.839, 10.371, 18.84], [8.355, 0.213, 15.306], [7.639, 1.642, 24.092], [10.299, 10.396, 22.989], [3.681, 3.388, 24.472], [5.805, 10.451, 18.93], [8.916, 1.786, 20.412], [6.161, 5.144, 22.702], [6.492, 3.396, 24.517], [1.24, 6.89, 24.517], [4.802, 6.95, 20.848], [8.932, 3.394, 24.457], [0.855, 6.859, 18.878], [3.633, 5.139, 22.516], [6.194, 3.287, 19.49], [0.915, 1.644, 22.707], [6.493, 6.895, 24.516], [7.144, 6.769, 17.365], [3.798, 4.873, 13.456], [4.972, 2.404, 12.906], [9.034, 5.04, 16.91], [2.498, 5.651, 18.448], [2.476, 3.498, 17.601], [1.545, 9.873, 12.96], [2.06, 8.338, 15.922], [6.062, 10.468, 16.939], [0.629, 0.046, 16.738], [5.101, 5.094, 19.0], [10.162, 5.205, 18.865], [1.763, 3.417, 12.778], [2.185, 1.379, 18.565], [3.674, 10.47, 11.74], [2.226, 1.464, 14.593], [7.683, 8.776, 16.498], [6.048, 1.708, 15.424], [4.52, 9.96, 14.071]]}, "structure_after_r2SCAN": {"cell_angstrom": [10.5, 10.5, 30.0], "elements": "O O Si O Si O Si O O O O Si O Si O O Si O O O O O O Si O O O O Si O O O Si Si Si O O Si O O Si O Si O O Si Si O O Si O Si Si O Si Si O O O O O O O O O O O Si O O Si Si O O Hf Hf O O O Hf Hf O O O O Hf Hf O Hf O Hf Hf O O O O O O O Hf Hf O O O O O O O O O Hf Hf O O O Hf Hf O O Hf O Hf O O O O Hf O Hf Hf O Hf Hf O O O O O Hf O Hf O O O Ba O La O La O Ba O O O O O O Ba Ba La La O", "tags": "000011001110110101010000001100001000010110110011101011110100011001001010111221221112122122212111212211112111122112121222212221112221122212121221111111111111111111", "positions_angstrom": [[2.664, 7.051, 7.694], [5.564, 3.476, 8.165], [6.219, 0.589, 7.195], [2.446, 10.055, 9.105], [5.614, 2.721, 11.444], [7.1, 3.383, 11.384], [6.163, 3.412, 6.665], [1.375, 8.033, 5.661], [3.913, 7.316, 14.189], [6.851, 6.902, 10.34], [0.07, 7.694, 12.178], [8.824, 4.387, 7.483], [4.558, 3.628, 10.607], [8.881, 0.551, 13.804], [7.292, 1.156, 8.307], [0.724, 5.298, 11.288], [5.41, 6.345, 6.171], [4.316, 7.412, 9.863], [6.736, 7.254, 5.862], [0.29, 9.778, 10.55], [0.376, 8.959, 7.912], [8.032, 5.595, 8.163], [9.531, 3.603, 8.723], [0.558, 3.048, 8.745], [3.46, 4.846, 8.744], [6.916, 9.828, 6.461], [8.311, 1.118, 10.59], [10.091, 1.455, 14.286], [0.179, 8.973, 6.314], [4.008, 6.889, 5.477], [3.392, 2.081, 8.765], [5.607, 4.732, 5.847], [0.729, 3.678, 11.637], [7.649, 8.38, 6.653], [3.836, 6.4, 8.621], [9.908, 4.815, 6.342], [5.872, 1.86, 6.198], [0.187, 9.338, 12.163], [5.21, 6.528, 7.77], [1.412, 7.579, 9.946], [8.323, 2.345, 11.69], [7.77, 8.082, 8.263], [5.711, 8.044, 10.582], [9.444, 6.773, 9.967], [9.162, 8.438, 6.015], [3.307, 0.58, 8.143], [8.026, 6.813, 9.224], [9.286, 9.87, 12.768], [7.834, 1.566, 13.033], [0.934, 4.253, 6.237], [0.115, 3.157, 16.375], [4.21, 3.451, 9.029], [6.98, 0.554, 9.851], [6.492, 8.184, 14.515], [1.117, 9.081, 9.34], [5.057, 8.416, 13.867], [0.987, 2.714, 5.615], [5.707, 1.357, 10.512], [1.383, 4.032, 7.766], [1.86, 5.415, 5.603], [4.829, 0.07, 7.891], [1.17, 2.965, 10.213], [6.393, 9.506, 10.033], [2.594, 0.757, 6.688], [7.766, 3.491, 6.683], [9.681, 3.167, 11.822], [0.278, 0.039, 5.808], [2.464, 6.873, 6.074], [5.261, 8.349, 12.09], [0.528, 1.597, 7.997], [0.288, 6.78, 10.865], [1.073, 1.298, 6.467], [7.321, 4.306, 18.476], [4.342, 8.463, 18.558], [8.433, 4.895, 20.161], [1.974, 8.538, 23.886], [0.503, 8.542, 22.492], [2.116, 3.421, 19.857], [8.474, 8.55, 22.285], [1.976, 1.537, 23.885], [8.408, 8.374, 20.195], [9.413, 10.286, 20.565], [7.158, 3.298, 20.721], [0.828, 10.29, 24.306], [9.379, 1.248, 18.384], [1.975, 5.035, 23.883], [9.891, 3.288, 22.77], [3.822, 2.935, 15.563], [7.228, 5.04, 23.87], [3.273, 6.787, 24.256], [4.638, 6.789, 22.78], [2.917, 1.545, 20.122], [3.272, 10.288, 24.261], [6.766, 1.261, 19.268], [-0.145, 6.749, 16.648], [7.192, 6.622, 20.13], [8.474, 1.539, 22.288], [7.755, 2.692, 16.046], [0.506, 5.037, 22.487], [4.636, 10.289, 22.783], [3.065, 5.194, 20.132], [6.859, 8.93, 19.004], [4.346, 10.311, 20.536], [1.828, 6.839, 20.376], [3.22, 8.543, 22.3], [1.634, 8.569, 18.402], [9.679, 6.791, 20.593], [4.419, 3.251, 20.727], [4.344, 1.744, 18.572], [5.75, 8.54, 22.487], [4.639, 3.288, 22.78], [9.442, 1.592, 16.388], [9.688, 3.249, 20.64], [5.752, 1.537, 22.493], [9.546, 8.514, 18.571], [9.893, 6.789, 22.769], [2.94, 8.545, 20.128], [8.525, 6.792, 24.238], [6.082, 10.287, 24.305], [7.227, 8.54, 23.872], [8.478, 5.041, 22.285], [5.672, 6.849, 18.854], [0.828, 3.289, 24.307], [8.523, 10.292, 24.248], [3.224, 1.536, 22.299], [1.76, 10.264, 20.356], [0.437, 10.275, 18.681], [8.133, 0.12, 15.153], [7.23, 1.538, 23.876], [9.89, 10.292, 22.773], [3.272, 3.284, 24.256], [5.408, 10.352, 18.712], [8.506, 1.683, 20.213], [5.752, 5.04, 22.486], [6.083, 3.292, 24.301], [0.83, 6.786, 24.301], [4.399, 6.867, 20.623], [8.523, 3.29, 24.241], [0.43, 6.77, 18.706], [3.224, 5.035, 22.3], [5.79, 3.179, 19.278], [0.506, 1.54, 22.491], [6.084, 6.791, 24.3], [6.783, 6.699, 17.18], [3.747, 4.713, 13.758], [5.005, 2.407, 12.866], [8.666, 4.946, 16.692], [2.099, 5.608, 18.215], [2.177, 3.441, 17.46], [1.467, 9.828, 12.961], [1.79, 8.148, 15.831], [5.845, 10.35, 16.772], [0.273, -0.092, 16.563], [4.691, 4.999, 18.782], [9.777, 5.105, 18.653], [1.737, 3.321, 12.792], [1.772, 1.289, 18.376], [3.618, 10.554, 11.793], [1.976, 1.248, 14.759], [7.636, 8.674, 16.512], [5.833, 1.539, 15.247], [4.494, 9.969, 14.024]]}, "run_times": ["melt and quench of 2 cells with the learned potential PET-MAD, 64 runs (162 atoms): 1,986 to 5,332 s each on 4 vCPUs (AMD EPYC, Intel Xeon).", "r²SCAN relaxation, 128 runs (162 atoms): 138 to 1,000 s each on 16 vCPUs (AMD EPYC, Intel Xeon).", "HSE06 single point, 4 runs (162 atoms): 457 to 751 s each on 16 vCPUs (AMD EPYC)."]}